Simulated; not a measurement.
{"formula": "Cs2CuCdCl6", "space_group": "I4/mmm", "property": "magnetic ground state among collinear orders", "method": {"name": "r²SCAN+U+rVV10 (U = 3 eV on Cu)", "program": "dft", "known_error": "It can choose the wrong order, or give one to a crystal that really has none, and on three antiferromagnets of divalent Cu in our tests, r²SCAN with a U made the strongest coupling 1.3 to 1.9 times the measured one. Its competing phases and elements may have used any of our builds. Put on one zero, their energies agreed within 0.13 meV per atom in nine of ten, but about one magnetic run in fifty ended in another state."}, "notes": ["The moments are spins alone, and a site's is that within a sphere whose radius is about 0.4 of its atom's shortest bond.", "A label such as Cl2 counts that element's sites, in the structure's order.", "In our tests on five chlorides and bromides, the gap in r²SCAN with a U was up to 1.5 eV too narrow."], "caution": "Some of these results are doubtful; see the notes after them.", "values": {"magnetic_order": "antiferromagnetic", "kind_of_order_is_decided_in_this_method": true, "net_moment_μB_per_formula_unit": 0.0, "site_moments_μB": {"Cu": [0.57, -0.57], "Cl2": [0.07, -0.07]}, "list_of_orders": [{"order": "the ground state's order (spins opposed in all of the Cu–Cu pairs at 7.11 Å and half at 7.31 Å)", "energy_meV_per_magnetic_atom": -4.5}, {"order": "spins opposed in half of the Cu–Cu pairs at 7.11 Å and half at 7.31 Å", "energy_meV_per_magnetic_atom": -3.4}, {"order": "parallel spins", "energy_meV_per_magnetic_atom": 0}, {"order": "spins opposed in none of the Cu–Cu pairs at 7.11 Å and all at 7.31 Å", "energy_meV_per_magnetic_atom": 2.7}]}, "structure": {"cell": {"a": 7.109, "c": 10.62}, "sites": [["Cs", "4d", 0, 0.5, 0.25], ["Cu", "2a", 0, 0, 0], ["Cd", "2b", 0, 0, 0.5], ["Cl", "4e", 0, 0, 0.2681], ["Cl", "8h", 0.2295, 0.2295, 0]], "relaxed_in": "r²SCAN+U+rVV10 (U = 3 eV on Cu)", "starting_structure": "a calculated one from the Alexandria database"}, "ground_state": {"method": "r²SCAN+U+rVV10", "program": "dft", "energy_above_hull_meV_per_atom": 17}, "notes_on_the_results": {"notes": ["By their coarse meshes of k-points, the list's energies can be several meV off.", "Spins are opposed in all of the Cu–Cu pairs at 7.11 Å and in half at 7.31 Å. The spins form alternating (110) layers, 5.0 Å apart. With its spins parallel, the net moment is 1.00 μB per formula unit, which counts the spin outside the spheres too.", "This is the lowest state found from five collinear starts. The list's distances and energies, per Cu, are from rougher runs with fewer k-points, on the structure relaxed from parallel spins. With the full k-points, and relaxed only where that promised a gain, this state lies 4.5 meV per Cu below parallel spins. Relaxing this order promised next to no gain, so its structure is the one to which the parallel start relaxed. The list leaves out the state without moments, which lies at +344.", "The electrons with a U may settle in several states, and this is the lowest that a search found in this cell."]}}